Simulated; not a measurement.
{"formula": "C10H15ClN4OSZn", "space_group": "P-1", "property": "spin–orbit splittings at the band edges", "method": {"name": "r²SCAN with spin–orbit coupling", "program": "dft", "known_error": "In our tests on 11 semiconductors with no atom heavier than tellurium, r²SCAN's split-off energies were typically 5% under the measured ones (in Carrier and Wei, arXiv:cond-mat/0403409), while its gaps are usually too narrow, and its spin splittings have had only one test against measurement (Sakano et al., arXiv:1205.3005)."}, "notes": ["The bands, and so the gap, were made self-consistent with spin–orbit coupling, with no atom moved.", "The crystal has an inversion, which with time reversal keeps every level twofold, so no band's spins are split.", "Coordinates of k are in the reciprocal axes of the conventional cell.", "The remaining notes are on the crystal's structure and ground state.", "In a crystal of molecules, the gap in r²SCAN+rVV10 was typically 35 to 45% narrower than by G₀W₀ in our tests."], "structure": {"cell": {"a": 7.306, "b": 9.525, "c": 9.582, "alpha": 103.35, "beta": 95.37, "gamma": 98.12}, "sites": [["Zn", "2i", 0.2351, 0.391, 0.1701], ["C", "2i", 0.0967, 0.8265, 0.3618], ["C", "2i", 0.1141, 0.6794, 0.3368], ["C", "2i", 0.1239, 0.8979, 0.2522], ["C", "2i", 0.1671, 0.8199, 0.1216], ["C", "2i", 0.1867, 0.6738, 0.1061], ["C", "2i", 0.235, 0.5865, 0.974], ["C", "2i", 0.3189, 0.2309, 0.8677], ["C", "2i", 0.3651, 0.1801, 0.6122], ["C", "2i", 0.3764, 0.9888, 0.7488], ["C", "2i", 0.4082, 0.6008, 0.6338], ["O", "2i", 0.4879, 0.4814, 0.2907], ["N", "2i", 0.1606, 0.6057, 0.2134], ["N", "2i", 0.2585, 0.4544, 0.9731], ["N", "2i", 0.3032, 0.3677, 0.8552], ["N", "2i", 0.3503, 0.1372, 0.7477], ["H", "2i", 0.0593, 0.8806, 0.465], ["H", "2i", 0.0896, 0.6187, 0.418], ["H", "2i", 0.1095, 1.0122, 0.2666], ["H", "2i", 0.186, 0.8711, 0.0328], ["H", "2i", 0.2476, 0.6325, 0.8809], ["H", "2i", 0.2434, 0.9196, 0.749], ["H", "2i", 0.2739, 0.2584, 0.5998], ["H", "2i", 0.2833, 0.5299, 0.5698], ["H", "2i", 0.3232, 0.0827, 0.5233], ["H", "2i", 0.3679, 0.6932, 0.7084], ["H", "2i", 0.4709, 0.988, 0.8435], ["H", "2i", 0.4263, 0.459, 0.7592], ["H", "2i", 0.4364, 0.9438, 0.6517], ["H", "2i", 0.5084, 0.2286, 0.6073], ["H", "2i", 0.4969, 0.6412, 0.5616], ["S", "2i", 0.2987, 0.1704, 0.0224], ["Cl", "2i", 0.0639, 0.3013, 0.3271]], "relaxed_in": "r²SCAN+rVV10", "starting_structure": "a measured one from the Crystallography Open Database"}, "values": {"r²SCAN_gap_without_the_coupling_eV": 2.08, "r²SCAN_gap_with_the_coupling_eV": 2.08, "valence_top_at": "zone-boundary point k = (0, 0, 0.5)", "conduction_bottom_at": "zone-boundary point k = (0.5, −0.5, 0)", "valence_spin_splitting_meV": 0, "valence_spin_splitting_coefficient_α_eV_Å": 0, "conduction_spin_splitting_meV": 0, "conduction_spin_splitting_coefficient_α_eV_Å": 0}, "ground_state": {"method": "r²SCAN+rVV10", "program": "dft", "energy_above_hull_meV_per_atom": 229, "magnetic_order": "none"}, "notes_on_the_results": {"notes": ["Without the coupling, neither edge is a threefold level that lies clear of the other bands, so no split-off energy is given.", "The remaining notes are on the crystal's structure and ground state.", "Its volume ends 6% smaller than in the measured structure from which it began. The calculation leaves out thermal and zero-point expansion."]}, "run_times": {"this_property": ["r²SCAN single point, 2 runs (66 atoms): 23 s (18 k-points) and 34 s (60 k-points) on 16 vCPUs (Intel Xeon).", "r²SCAN single point with band energies, 2 runs (66 atoms, 18 k-points): 23 s (bands at 78 k-points) and 63 s (bands at 44 k-points) on 16 vCPUs.", "r²SCAN+SOC single point with band energies (66 atoms, 18 k-points, with a search for the band edges over many further k-points): 48 s on 16 vCPUs (Intel Xeon).", "Together these used 51 vCPU-minutes."]}}